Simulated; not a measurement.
{"molecule": "Ni(OH)(iPr-amd)", "what": "The cross section and rate for the ionisation of (N,N'-diisopropylacetamidinato)(hydroxo)nickel by electrons, with its polarisability, in the gas", "formula": "C8H18N2NiO", "ligands": {"OH": "hydroxo", "iPr-amd": "N,N'-diisopropylacetamidinato"}, "about": "Each species is calculated as one molecule in vacuum, in its lowest form found. Molecules are chosen to fill series, and some have never been made.", "series": ["The ions of M(OH)(iPr-amd), in the gas", "The ions of Ni(iPr-amd)X, in the gas", "The ions of Ni(OH)X, in the gas", "The ions of Ni(OH)₂₋ₙ(iPr-amd)ₙ, in the gas"], "method": {"structure": "The lowest form found of the neutral, a triplet, from starts that the learned potential OrbMol-v2 proposed. It was relaxed in ωB97X-D3(BJ), in PySCF.", "cross_section": "The binary-encounter-Bethe (BEB) model of Kim and Rudd (Phys. Rev. A 50, 3954), a formula with no fitted constant, on the binding and kinetic energies of Hartree–Fock orbitals from PySCF 2.15.1. Those are in def2-TZVP. The level with the largest share (95%) of the orbital that ωB97X-D3(BJ)'s ion lacks is moved to ωB97M-V's vertical ionisation energy, as is any that lies above that, and the others keep Hartree–Fock's energies, which are often too deep. The rates depend strongly on those levels, so they're rougher than the peak. It's the total over all the ions that a collision gives, but leaves out excitation followed by autoionisation. Orbitals of like energies are listed together. Atoms beyond Ne have that basis uncontracted, and SBKJC core potentials, after Huo and Kim (Chem. Phys. Lett. 319, 576). Ionisation from those cores is left out.", "on_G₀W₀'s_levels": "The same sum, on ωB97X-D3(BJ)'s orbitals in that basis, with their binding energies from PySCF's G₀W₀ (density-fitted, by analytic continuation), and with no level moved. Each estimates a band of the photoelectron spectrum, without spin–orbit coupling, though beyond about 20 eV a real band often breaks up into satellites. Levels that DFT puts deeper than 40 eV only keep DFT's energies, and are marked so. A level's make-up is Löwdin's, in the free atoms' orbitals. Each spin has levels of its own, which only roughly stand for the ion's multiplets.", "dipole_and_polarisability": "ωB97M-V without its VV10 term, in PySCF, with all electrons in x2c-TZVPPall and diffuse functions. The polarisability is the electronic part alone, from the dipole in small static fields."}, "checks_against_measurements": ["On 1 measured peak cross section of a transition metal's compound, BEB on Hartree–Fock's levels is off by 0.30 Å² (2.0%), but that is too few to judge. BEB on G₀W₀'s levels is off by 9.7%.", "The rates, and the cross sections away from the peak, aren't checked.", "On 23 measured first photoelectron bands of transition metals' compounds (mostly closed shells), G₀W₀ is off by a mean of 0.25 eV (2.6%) and at most 0.7 eV, which passes the limit of 5% that was set beforehand. Their deeper levels aren't checked.", "On 16 measured polarisabilities (of hydrides, halides, three metallocenes and OsO4), ωB97M-V is off by a mean of 0.31 Å³ (3.6%), which passes the limit of 6% that was set beforehand, as do its trends. It had no case like this one, so this counts as unchecked."], "vertical_ionisation_energy_eV": {"ωB97M-V": 7.57, "PBE0-D3(BJ)": 7.39, "r²SCAN-D4": 7.24, "B2GP-PLYP-D3(BJ)": 7.69}, "Hartree–Fock_orbitals_[binding_eV,kinetic_eV,electrons]": [[8.7, 48.1, 2, "moved to the ionisation energy"], [10.7, 71.3, 1], [11.3, 50.4, 1], [11.5, 57.7, 1], [11.5, 65.7, 1], [11.9, 47.0, 2], [12.1, 67.7, 1], [12.3, 39.6, 2], [12.4, 52.6, 1], [13.1, 39.1, 2], [13.5, 33.9, 4], [13.8, 34.8, 3], [14.0, 40.0, 1], [14.2, 124.6, 1], [14.6, 28.9, 2], [14.6, 31.8, 2], [14.7, 39.2, 2], [15.1, 95.9, 1], [15.2, 30.2, 1], [15.2, 35.2, 1], [15.5, 50.0, 1], [15.7, 30.2, 2], [15.8, 156.9, 1], [15.9, 80.5, 1], [16.3, 132.6, 1], [16.4, 80.9, 1], [16.5, 28.5, 3], [16.8, 36.2, 1], [17.0, 40.4, 1], [17.2, 88.3, 1], [17.6, 70.7, 1], [18.1, 208.1, 1], [18.1, 235.1, 1], [18.4, 54.6, 1], [18.4, 79.0, 1], [18.5, 32.2, 1], [19.2, 155.1, 1], [19.6, 40.0, 1], [19.7, 66.8, 1], [20.2, 207.0, 2], [21.1, 38.8, 1], [21.3, 70.8, 1], [22.9, 40.8, 2], [25.3, 35.0, 4], [27.1, 37.2, 2], [27.3, 43.0, 2], [28.9, 37.7, 2], [31.7, 46.7, 2], [33.5, 73.3, 2], [34.6, 48.8, 2], [85.3, 125.6, 3], [92.4, 127.6, 3], [131.9, 66.2, 1], [137.9, 66.9, 1], [306.0, 435.9, 16], [422.5, 601.8, 4], [557.1, 794.5, 2]], "BEB_cross_section_Å²": {"8 eV": 0.0802, "10 eV": 0.478, "12 eV": 0.94, "15 eV": 2.84, "20 eV": 8.22, "30 eV": 16.9, "50 eV": 24.9, "70 eV": 27.2, "100 eV": 27.3, "200 eV": 22.6, "500 eV": 13.9, "1000 eV": 8.57}, "its_peak": {"eV": 84, "Å²": 27.5}, "BEB_rate_coefficient_for_Maxwellian_electrons_m³_per_s": {"kT = 2 eV": {"value": 6.9e-16, "with_the_methods'_highest_and_lowest_ionisation_energies": [6.5e-16, 8.1e-16]}, "kT = 3 eV": {"value": 4.8e-15, "with_the_methods'_highest_and_lowest_ionisation_energies": [4.7e-15, 5.2e-15]}, "kT = 5 eV": {"value": 3.1e-14, "with_the_methods'_highest_and_lowest_ionisation_energies": [3e-14, 3.2e-14]}, "kT = 10 eV": {"value": 1.7e-13, "with_the_methods'_highest_and_lowest_ionisation_energies": [1.7e-13, 1.7e-13]}}, "on_G₀W₀'s_levels": {"G₀W₀_levels_[binding_eV,kinetic_eV,electrons,make-up]": [[7.8, 56.0, 2, "80% N 2p"], [8.9, 108.8, 1, "33% N 2p, 27% O 2p"], [9.9, 118.7, 1, "55% O 2p, 35% Ni 3d"], [10.0, 89.0, 1, "84% O 2p"], [10.0, 89.2, 1, "37% N 2p, 23% Ni 3d"], [10.1, 78.7, 1, "78% O 2p"], [10.2, 173.1, 2, "64% Ni 3d"], [10.4, 103.0, 1, "29% Ni 3d, 29% N 2p"], [10.5, 56.7, 1, "43% N 2p, 20% C 2p"], [10.9, 76.7, 1, "40% O 2p, 20% N 2p"], [11.2, 193.7, 1, "67% Ni 3d"], [11.3, 55.1, 1, "51% C 2p, 20% N 2p"], [11.4, 74.9, 1, "50% C 2p, 21% Ni 3d"], [11.8, 84.2, 1, "40% C 2p, 24% Ni 3d"], [12.0, 137.4, 1, "49% Ni 3d, 32% C 2p"], [12.1, 55.3, 1, "58% C 2p, 24% H 1s"], [12.3, 46.1, 1, "55% C 2p, 23% H 1s"], [12.3, 82.7, 1, "48% C 2p, 23% Ni 3d"], [12.4, 67.6, 1, "46% C 2p, 29% H 1s"], [12.4, 132.4, 1, "47% Ni 3d, 23% C 2p"], [12.5, 109.6, 1, "36% Ni 3d, 30% C 2p"], [12.6, 51.4, 1, "45% C 2p, 23% H 1s"], [12.7, 35.9, 2, "54% C 2p, 30% H 1s"], [12.9, 49.7, 2, "42% C 2p, 28% H 1s"], [13.7, 31.4, 6, "56% C 2p, 35% H 1s"], [13.7, 144.5, 1, "54% Ni 3d, 21% C 2p"], [13.8, 80.1, 1, "51% C 2p, 23% Ni 3d"], [13.9, 103.6, 1, "36% C 2p, 35% Ni 3d"], [14.3, 30.4, 2, "66% C 2p, 26% H 1s"], [14.4, 46.1, 1, "61% C 2p, 20% H 1s"], [14.7, 66.1, 1, "42% C 2p, 22% H 1s"], [14.8, 28.8, 1, "59% C 2p, 32% H 1s"], [15.2, 32.8, 2, "60% C 2p, 24% H 1s"], [15.3, 65.6, 1, "55% O 2p"], [15.4, 78.7, 1, "40% O 2p"], [15.5, 29.6, 3, "63% C 2p, 22% H 1s"], [15.5, 45.8, 1, "49% C 2p"], [16.3, 40.1, 1, "53% C 2p"], [16.4, 45.3, 1, "50% C 2p"], [16.9, 32.7, 2, "55% C 2p, 24% N 2p"], [17.5, 37.1, 2, "44% C 2p"], [18.9, 40.4, 2, "30% C 2p, 28% H 1s"], [20.3, 41.1, 2, "29% C 2s, 23% N 2p"], [22.4, 35.8, 4, "48% C 2s, 33% H 1s"], [23.6, 38.6, 2, "42% C 2s, 26% H 1s"], [23.6, 43.5, 2, "38% C 2s, 23% C 2p"], [25.1, 38.8, 2, "59% C 2s"], [26.9, 47.0, 2, "34% N 2s, 30% C 2s"], [28.8, 74.3, 2, "76% O 2s"], [29.1, 49.4, 2, "40% N 2s, 34% C 2s"], [73.7, 125.3, 3, "100% Ni 3p", "DFT's"], [76.5, 126.6, 3, "100% Ni 3p", "DFT's"], [114.7, 66.0, 1, "99% Ni 3s", "DFT's"], [117.4, 66.4, 1, "99% Ni 3s", "DFT's"], [280.0, 435.5, 16, "99% C 1s", "DFT's"], [391.6, 601.3, 4, "100% N 1s", "DFT's"], [521.3, 793.9, 2, "100% O 1s", "DFT's"]], "BEB_cross_section_Å²": {"8 eV": 0.0267, "10 eV": 0.398, "12 eV": 1.28, "15 eV": 3.97, "20 eV": 10.3, "30 eV": 20.0, "50 eV": 28.7, "70 eV": 31.2, "100 eV": 31.2, "200 eV": 26.0, "500 eV": 16.0, "1000 eV": 9.9}, "its_peak": {"eV": 84, "Å²": 31.5}, "BEB_rate_coefficient_for_Maxwellian_electrons_m³_per_s": {"kT = 2 eV": 8.1e-16, "kT = 3 eV": 6e-15, "kT = 5 eV": 3.8e-14, "kT = 10 eV": 2e-13}, "agreement": "Its first level, at 7.78 eV, is 3% above ωB97M-V's vertical ionisation energy. Its peak is 14% above that on Hartree–Fock's levels, and its rate at kT = 3 eV is 25% above theirs."}, "in_ωB97M-V": {"dipole_moment_D": 4.26, "mean_polarisability_Å³": 21.9}, "atoms_in_ωB97X-D3(BJ)_Å": "Ni 0.000 0.000 0.000; O 1.292 -1.102 -0.505; H 1.516 -1.205 -1.433; C -0.588 0.506 -3.626; C -1.102 1.624 -2.721; C -0.283 2.907 -2.898; N -1.051 1.161 -1.348; C -1.762 1.614 -0.348; C -2.852 2.649 -0.434; N -1.375 1.050 0.816; C -2.032 1.259 2.093; C -3.197 0.281 2.281; C -0.998 1.104 3.206; H -0.636 0.799 -4.687; H 0.461 0.276 -3.378; H -1.180 -0.411 -3.486; H -2.151 1.835 -3.006; H -0.675 3.719 -2.266; H 0.764 2.726 -2.605; H -0.297 3.249 -3.946; H -3.764 2.294 0.067; H -2.528 3.568 0.078; H -3.094 2.898 -1.474; H -2.430 2.290 2.140; H -3.704 0.442 3.246; H -2.824 -0.756 2.252; H -3.944 0.389 1.478; H -0.566 0.089 3.182; H -0.177 1.826 3.080; H -1.452 1.257 4.198", "run_times": ["ωB97X-D3(BJ) relaxations of a neutral species, with its vibrations, and its single points in four functionals and with spin–orbit coupling, and its ions at that structure, its Hartree–Fock orbitals and its dipole in small fields, in PySCF (30 atoms): 5,790 s on 16 vCPUs (AMD EPYC).", "ωB97X-D3(BJ) single points of a neutral and its cation, with the neutral's Hartree–Fock orbitals and G0W0 levels, in PySCF (30 atoms): 1,095 s on 16 vCPUs (AMD EPYC)."]}